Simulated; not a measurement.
{"formula": "InHf2Te4", "space_group": "P2/m", "property": "plasma frequency and Fermi velocity", "method": {"name": "r²SCAN+rVV10", "program": "The DFT code and BoltzTraP2 26.3.1", "known_error": "In our tests on 28 metals, its plasma frequencies missed the measured ones by 13% in the median and were mostly too high, most of all in the magnets Fe and FeSn, at 1.7 and 2.6 times the measured."}, "notes": ["BoltzTraP2 interpolated the bands from 663 irreducible k-points. The sums over the Fermi surface are at 300 K, without spin–orbit coupling. The plasma frequency is Drude's, unscreened. All electrons are taken to have one mean free path λ, which isn't calculated. Correlations that make electrons heavier are left out."], "structure": {"cell": {"a": 6.898, "b": 3.988, "c": 8.4, "beta": 105.51}, "sites": [["In", "1a", 0, 0, 0], ["Hf", "1f", 0, 0.5, 0.5], ["Hf", "1g", 0.5, 0, 0.5], ["Te", "2m", 0.2398, 0, 0.7167], ["Te", "2n", 0.2649, 0.5, 0.2831]], "relaxed_in": "r²SCAN+rVV10", "starting_structure": "a calculated one from the Alexandria database"}, "values": {"plasma_frequency_eV": 2.77, "rms_fermi_velocity_1e5_m_per_s": 5.05, "resistivity_times_mean_free_path_1e-16_ohm_m2": 33.1, "lowest_plasma_frequency_eV": 0.97, "highest_plasma_frequency_eV": 3.37, "resistivity_times_mean_free_path_along_best_axis_1e-16_ohm_m2": 21.8, "resistivity_times_mean_free_path_along_worst_axis_1e-16_ohm_m2": 253}, "ground_state": {"method": "r²SCAN+rVV10", "program": "dft", "energy_above_hull_meV_per_atom": 76, "magnetic_order": "none"}, "notes_on_the_results": {"notes": ["The plasma frequency is 3.37 eV along b, 3.28 along a and 0.97 normal to the ab plane, with a root mean square of 2.77. On their own k-mesh, these sums have 0.37 states per eV and atom at the Fermi level.", "The resistivity times λ is 21.8 × 10⁻¹⁶ Ω m² along b, 24.4 along a and 253 normal to the ab plane, with a harmonic mean of 33.1."]}, "run_times": {"this_property": ["r²SCAN+rVV10 single point with band energies, 5 runs (7 atoms, 200 k-points): from 11 s (bands at 95 k-points) to 21 s (bands at 663 k-points) on 16 vCPUs (AMD EPYC), summing to 78 s.", "BoltzTraP2, band interpolation and Boltzmann transport, 3 runs (7 atoms): from 2 s (2 bands, 95 irreducible k-points) to 3 s (3 bands, 663 irreducible k-points) on 4 vCPUs (AMD EPYC), summing to 7 s.", "Together these used 21 vCPU-minutes."]}}